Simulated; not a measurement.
{"formula": "CaRuO4", "space_group": "P-1", "property": "magnetic ground state among collinear orders", "method": {"name": "r²SCAN", "program": "dft", "known_error": "On insulators without a U in our tests, it told rightly whether a magnet has a net moment or is an antiferromagnet in 124 of 135, missed measured ordered moments by 0.4 μB on average, and gave an order to 9 of 22 that really have none. Its competing phases and elements may have used one too. Put on one zero, their energies agreed within 0.13 meV per atom in nine of ten, but about one magnetic run in fifty ended in another state."}, "notes": ["The moments are spins alone, and a site's is that within a sphere whose radius is about 0.4 of its atom's shortest bond. That holds only a third to three quarters of a 4d or 5d ion's spin.", "A label such as O2 counts that element's sites, in the structure's order."], "caution": "Some of these results are doubtful; see the notes after them.", "structure": {"cell": {"a": 5.057, "b": 5.333, "c": 6.475, "alpha": 111.15, "beta": 107, "gamma": 93.1}, "sites": [["Ca", "2i", 0.1125, 0.352, 0.2359], ["Ru", "2i", 0.3864, 0.1353, 0.7136], ["O", "2i", 0.1267, 0.3006, 0.5902], ["O", "2i", 0.2209, 0.058, 0.9002], ["O", "2i", 0.2961, 0.6467, 0.0876], ["O", "2i", 0.452, 0.7981, 0.5565]], "relaxed_in": "r²SCAN", "starting_structure": "a calculated one from the Alexandria database"}, "values": {"magnetic_order": "antiferromagnetic", "kind_of_order_is_decided_in_this_method": true, "net_moment_μB_per_formula_unit": 0.0, "site_moments_μB": {"Ru": [0.8, -0.8], "O2": [0.27, -0.27], "O1": [0.11, -0.11], "O3": [0.15, -0.15], "O4": [0.06, -0.06]}, "list_of_orders_from_another_structure_or_filling": [{"order": "the ground state's order (spins opposed in 3/4 of the Ru–Ru pairs at 3.87 Å and half at 5.19 Å)", "energy_meV_per_magnetic_atom": -12.7}, {"order": "spins opposed in half of the Ru–Ru pairs at 3.87 Å and all at 5.19 Å", "energy_meV_per_magnetic_atom": -12.5}, {"order": "spins opposed in all of the Ru–Ru pairs at 3.87 Å and none at 5.19 Å", "energy_meV_per_magnetic_atom": -12.3}, {"order": "spins opposed in 1/4 of the Ru–Ru pairs at 3.87 Å and half at 5.19 Å", "energy_meV_per_magnetic_atom": -7.4}, {"order": "parallel spins", "energy_meV_per_magnetic_atom": 0}]}, "ground_state": {"method": "r²SCAN", "program": "dft", "energy_above_hull_meV_per_atom": 14}, "notes_on_the_results": {"notes": ["By their coarse meshes of k-points, the list's energies can be several meV off.", "The runs in the list of orders had another structure, spin state or filling of the orbitals than the ground state, so their energies don't measure the coupling of its spins.", "The crystal's relaxation began in space group I4_1/a with 12 atoms in the primitive cell, and didn't keep that symmetry.", "Another structure of this formula, one from OQMD in space group Pbcn, lies 10 meV per atom below the crystal.", "Spins are parallel out to 3.20 Å, and opposed in all of the Ru–Ru pairs at 3.90 Å and in all at 4.10 Å. The spins form (1 0 −1) layers 1.5 to 2.9 Å apart, two up and two down.", "This is the lowest state found from seven collinear starts. The list's distances and energies, per Ru, are from rougher runs with fewer k-points, on the structure to which parallel spins first relaxed. With the two compared states relaxed and with the full k-points, this state lies 17.0 meV per Ru below parallel spins. The list leaves out further states, from −6.2 up.", "Parallel spins gain 52 meV per Ru by a distortion that changes the crystal's symmetry, to which an opposed order led, and the comparison allows for that.", "Without a U, the gap in r²SCAN of a compound with moments on an open d shell can be several times too narrow.", "The ground state leaves out spin–orbit coupling, which is strong on Ru, and can change or remove the moments, and with them the order and any gap."]}}